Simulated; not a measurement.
{"formula": "Na4Ti5O12", "space_group": "C2/m", "property": "spin–orbit splittings at the band edges", "method": {"name": "r²SCAN with spin–orbit coupling", "program": "dft", "known_error": "In our tests on 11 semiconductors with no atom heavier than tellurium, r²SCAN's split-off energies were typically 5% under the measured ones (in Carrier and Wei, arXiv:cond-mat/0403409), while its gaps are usually too narrow, and its spin splittings have had only one test against measurement (Sakano et al., arXiv:1205.3005)."}, "notes": ["The bands, and so the gap, were made self-consistent with spin–orbit coupling, with no atom moved.", "The crystal has an inversion, which with time reversal keeps every level twofold, so no band's spins are split.", "Coordinates of k are in the reciprocal axes of the conventional cell.", "The remaining notes are on the crystal's structure and ground state.", "In a wide-gap oxide of Ti, V, Nb, Ta, Mo or W, the gap in r²SCAN is typically 0 to 15% below the measured edge of absorption, by our tests."], "caution": "The crystal's structure or ground state is in some doubt; see the notes after the results.", "values": {"r²SCAN_gap_without_the_coupling_eV": 3.37, "r²SCAN_gap_with_the_coupling_eV": 3.37, "valence_top_at": "near k = (0.13, 0.12, −0.37)", "conduction_bottom_at": "zone-boundary point k = (1, 0, 0)", "valence_spin_splitting_meV": 0, "valence_spin_splitting_coefficient_α_eV_Å": 0, "conduction_spin_splitting_meV": 0, "conduction_spin_splitting_coefficient_α_eV_Å": 0}, "structure": {"cell": {"a": 26.535, "b": 2.957, "c": 6.245, "beta": 94.55}, "sites": [["Na", "4i", 0.0803, 0, 0.3849], ["Na", "4i", 0.1919, 0, 0.6006], ["Ti", "2a", 0, 0, 0], ["Ti", "4i", 0.2074, 0, 0.1077], ["Ti", "4i", 0.4034, 0, 0.1467], ["O", "4i", 0.0486, 0, 0.7784], ["O", "4i", 0.1351, 0, 0.0127], ["O", "4i", 0.282, 0, 0.1106], ["O", "4i", 0.2932, 0, 0.7004], ["O", "4i", 0.3768, 0, 0.3882], ["O", "4i", 0.4592, 0, 0.8703]], "relaxed_in": "r²SCAN", "starting_structure": "a calculated one from the Open Quantum Materials Database"}, "ground_state": {"method": "r²SCAN", "program": "dft", "energy_above_hull_meV_per_atom": 19, "magnetic_order": "none"}, "notes_on_the_results": {"notes": ["Without the coupling, neither edge is a threefold level that lies clear of the other bands, so no split-off energy is given.", "The remaining notes are on the crystal's structure and ground state.", "The crystal lies 19 meV per atom above another structure of this formula, one from the Materials Project in space group P-3."]}, "run_times": {"this_property": ["r²SCAN+SOC single point with band energies (21 atoms, 60 k-points, with a search for the band edges over many further k-points): 16 s on 16 vCPUs (AMD EPYC)."]}}